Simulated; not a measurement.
{"material": "amorphous B₅₀Si₅₀ oxynitride with 23% N", "family": "silicate glasses and oxynitrides", "design": {"base": "B", "second": "Si", "second_percent": 50, "third": null, "third_percent": 0, "fourth": null, "fourth_percent": 0, "nitrogen": 23}, "nominal_atomic_percent": {"B": 19.46, "N": 14.05, "O": 47.03, "Si": 19.46}, "method": "One cell of this glass, which learned potentials quenched from the melt and DFT then relaxed. One cell's values scatter about the glass's. Springs kept the hot anions from pairing. So fast a quench leaves more disorder than a real glass has, and the composition may really crystallise or unmix. VASP then calculated the cells in r²SCAN+rVV10 at one k-point, without spin. A cell counts as relaxed if no force is over 0.15 eV/Å. A learned potential proposes how the ions follow a strain or a field, and directions in which it slides are pinned. That can leave one cell's modulus a fifth too high. The moduli are Voigt's averages, an upper bound. Neighbours are counted within 1.32 times the cation's usual distance to its three nearest anions, and their means are over the cations. The mean bond length averages each kind of bond's median. The formation energy is from the elements' crystals and molecules, whose runs had their own cutoff and k-meshes, with no correction. The electrons' responses are plain r²SCAN's. The spectrum is of independent electrons on a finer mesh, with the empty bands raised by HSE06's shift. Tauc's line is fitted where α is 30,000 to 200,000 per cm, and no gap is given where it ends well below the cells' lowest transitions. The index is at 633 nm, from ε∞ in a finite field, with that spectrum's dispersion.", "check_against_measurements": {"summary": "Against measurements on dense films and bulk glasses of oxides and oxynitrides, this method's mean error, and its root-mean-square error in a change, were: density 1% low and 5% (45 cases); Young's modulus 18% low and 21% (29 cases); index 1% high and 3% (34 cases); dielectric constant κ 3% low and 37% (76 cases); Tauc gap 13% low and 23% (31 cases, and 1 with no value). Over amorphous materials of all sorts, they were 1% high and 2% for 50 bond lengths, and 1% high and 13% for 53 coordination numbers. No formation energy or thermal conductivity was compared.", "properties": {"density": {"bar": "met", "least_change_taken_as_resolved": "12%"}, "Young's modulus": {"bar": "missed, with an error in a change of 21% (23% among films), against a bar of 11% and 64% for predicting no change", "least_change_taken_as_resolved": "26%"}, "refractive index": {"bar": "missed, with an error in a change of 4.1% among films, against a bar of 3.5% and 19% for predicting no change", "least_change_taken_as_resolved": "7%"}, "dielectric constant κ": {"bar": "missed, with an error in a change of 37% (45% among films), against a bar of 15% and 90% for predicting no change", "least_change_taken_as_resolved": "57%"}, "Tauc gap": {"bar": "missed, with an error in a change of 23%, against a bar of 9% and 39% for predicting no change", "least_change_taken_as_resolved": "26%"}, "mean bond length": {"bar": "missed, with an error in a change of 2.7% among films, against a bar of 2% and 22% for predicting no change", "least_change_taken_as_resolved": "4%"}, "mean coordination number": {"bar": "missed, with an error in a change of 13% (15% among films), against a bar of 10% and 69% for predicting no change", "least_change_taken_as_resolved": "17%"}}}, "caution": "Some of these results are doubtful; see the notes after them.", "atoms_in_the_cell": {"B": 18, "N": 14, "O": 46, "Si": 20}, "density_g_per_cm3": 2.325, "youngs_modulus_gpa": 93.109, "mean_coordination": 3.526, "mean_bond_length_angstrom": 1.553, "formation_energy_ev_per_atom": -2.312, "bulk_modulus_gpa": 56.805, "shear_modulus_gpa": 37.947, "failures": [], "structure_from_the_learned_potential": {"cubic_cell_side_angstrom": 10.65, "positions_angstrom": {"B": [[0.263, 7.618, 0.442], [9.392, 6.885, 2.105], [6.251, 9.673, 6.976], [5.645, 0.716, 5.324], [9.647, 2.322, 6.626], [6.95, 3.063, 2.024], [5.7, 6.968, 2.538], [5.467, 3.078, 5.185], [1.577, 1.319, 10.571], [2.329, 3.815, 5.771], [7.785, 10.49, 1.225], [9.009, 6.126, 9.012], [9.408, 8.547, 4.298], [6.582, 9.034, 1.124], [7.883, 0.903, 6.37], [7.348, 2.009, 4.014], [8.916, 0.195, 3.207], [9.16, 3.668, 2.993]], "N": [[6.551, 0.297, 6.339], [6.609, 6.172, 3.425], [7.762, 3.16, 3.219], [8.86, 4.868, 9.675], [6.497, 10.26, 1.93], [9.634, 4.855, 3.664], [3.039, 8.996, 9.25], [8.885, 0.583, 1.766], [9.088, 7.421, 3.426], [4.347, 6.619, 3.003], [6.036, 1.904, 4.572], [5.931, 7.775, 1.329], [9.476, 8.315, 5.77], [7.661, 9.476, 0.187]], "O": [[1.996, 0.56, 4.513], [8.928, 0.141, 6.778], [0.699, 1.443, 0.928], [5.846, 2.27, 1.91], [0.019, 1.807, 5.883], [6.309, 5.623, 10.493], [1.551, 4.086, 4.656], [8.48, 7.167, 9.751], [8.207, 5.959, 5.617], [9.924, 3.094, 2.035], [2.972, 8.852, 3.859], [10.222, 8.787, 0.28], [4.846, 2.962, 9.239], [2.462, 2.527, 6.221], [3.915, 0.41, 2.575], [1.714, 0.007, 7.064], [1.313, 0.374, 9.618], [3.667, 0.816, 8.474], [7.261, 3.176, 8.472], [5.616, 7.922, 9.268], [9.848, 3.001, 7.807], [5.305, 5.123, 7.953], [7.397, 3.732, 0.933], [4.868, 0.735, 0.134], [9.501, 9.148, 8.524], [4.961, 9.327, 7.24], [10.609, 6.854, 1.509], [8.135, 0.866, 4.084], [8.396, 6.135, 1.509], [5.011, 4.097, 4.39], [2.683, 2.125, 10.54], [9.173, 2.196, 10.203], [7.267, 8.811, 7.266], [3.823, 6.658, 10.497], [3.594, 7.055, 7.668], [4.979, 6.352, 5.674], [4.503, 0.028, 5.067], [5.378, 3.058, 6.551], [0.276, 6.075, 5.635], [2.574, 8.174, 1.451], [8.298, 2.215, 6.213], [1.667, 6.455, 3.452], [9.579, 6.36, 7.811], [1.196, 7.2, 10.189], [2.986, 4.805, 6.459], [9.597, 9.768, 3.691]], "Si": [[4.052, 1.689, 9.771], [2.393, 10.464, 8.546], [4.189, 5.757, 6.953], [9.797, 1.823, 1.019], [9.558, 6.642, 6.237], [5.427, 6.95, 10.541], [5.25, 0.768, 1.713], [7.785, 5.176, 0.341], [1.54, 1.204, 5.939], [8.244, 5.999, 3.982], [2.847, 7.501, 2.937], [8.79, 3.276, 9.03], [3.329, 10.439, 3.969], [5.163, 5.703, 4.228], [8.922, 8.723, 9.97], [2.662, 7.81, 10.496], [0.65, 5.381, 4.22], [8.835, 9.227, 7.059], [4.345, 8.323, 8.333], [5.747, 3.564, 8.055]]}}, "structure_relaxed_by_dft": {"cubic_cell_side_angstrom": 10.643, "positions_angstrom": {"B": [[0.267, 7.619, 0.442], [9.381, 6.879, 2.105], [6.254, 9.669, 6.963], [5.636, 0.726, 5.327], [9.64, 2.333, 6.619], [6.938, 3.062, 2.028], [5.691, 6.969, 2.53], [5.452, 3.083, 5.184], [1.586, 1.308, 10.576], [2.337, 3.812, 5.771], [7.779, 10.485, 1.223], [9.016, 6.114, 9.02], [9.401, 8.532, 4.299], [6.578, 9.034, 1.111], [7.878, 0.909, 6.36], [7.334, 2.022, 4.018], [8.908, 0.2, 3.215], [9.153, 3.661, 2.996]], "N": [[6.544, 0.306, 6.343], [6.595, 6.177, 3.43], [7.746, 3.172, 3.228], [8.865, 4.859, 9.684], [6.494, 10.25, 1.935], [9.637, 4.842, 3.66], [3.046, 8.996, 9.24], [8.879, 0.575, 1.769], [9.085, 7.412, 3.424], [4.333, 6.618, 2.991], [6.023, 1.912, 4.573], [5.931, 7.776, 1.324], [9.473, 8.298, 5.77], [7.657, 9.48, 0.173]], "O": [[1.987, 0.566, 4.495], [8.926, 0.144, 6.761], [0.705, 1.433, 0.939], [5.83, 2.267, 1.915], [0.021, 1.815, 5.875], [6.313, 5.625, 10.475], [1.57, 4.086, 4.649], [8.503, 7.161, 9.765], [8.199, 5.938, 5.61], [9.905, 3.084, 2.029], [2.961, 8.848, 3.851], [10.223, 8.796, 0.296], [4.848, 2.959, 9.238], [2.47, 2.519, 6.214], [3.9, 0.404, 2.558], [1.71, 0.008, 7.049], [1.315, 0.375, 9.609], [3.666, 0.817, 8.462], [7.261, 3.173, 8.475], [5.618, 7.928, 9.26], [9.846, 3.008, 7.803], [5.314, 5.128, 7.947], [7.384, 3.715, 0.924], [4.887, 0.717, 0.126], [9.511, 9.147, 8.521], [4.961, 9.309, 7.213], [10.588, 6.834, 1.487], [8.134, 0.881, 4.091], [8.377, 6.109, 1.532], [4.978, 4.107, 4.401], [2.701, 2.103, 10.55], [9.171, 2.179, 10.194], [7.275, 8.812, 7.267], [3.825, 6.654, 10.484], [3.587, 7.049, 7.675], [4.965, 6.364, 5.669], [4.494, 0.034, 5.057], [5.373, 3.058, 6.554], [0.272, 6.061, 5.632], [2.564, 8.168, 1.441], [8.293, 2.225, 6.205], [1.653, 6.459, 3.452], [9.566, 6.343, 7.809], [1.193, 7.205, 10.167], [2.984, 4.799, 6.472], [9.583, 9.761, 3.701]], "Si": [[4.065, 1.678, 9.764], [2.389, 10.456, 8.533], [4.188, 5.758, 6.95], [9.795, 1.807, 1.022], [9.547, 6.627, 6.239], [5.428, 6.951, 10.531], [5.248, 0.762, 1.716], [7.778, 5.163, 0.35], [1.537, 1.204, 5.925], [8.234, 5.984, 3.971], [2.834, 7.495, 2.93], [8.791, 3.27, 9.032], [3.321, 10.434, 3.96], [5.148, 5.71, 4.22], [8.928, 8.724, 9.967], [2.661, 7.807, 10.478], [0.648, 5.37, 4.215], [8.845, 9.224, 7.054], [4.347, 8.323, 8.319], [5.748, 3.565, 8.053]]}}, "notes_on_the_results": {"known_limit": "Over the 6 cells of amorphous B₅₀Si₅₀ oxynitride with 23% N, 10 of the 116 B atoms have only two neighbours. The learned potential's fast quench often leaves such atoms, so boron's coordination here, and the properties that depend on it, needn't be a real glass's."}, "run_times": ["melt and quench on the learned potential PET-MAD-S 1.6 (with VASP's single points, to correct its pressure), 6 runs (98 to 103 atoms): 5,808 to 8,683 s each on 4 vCPUs (AMD EPYC).", "r²SCAN+rVV10 relaxation in VASP, 6 runs (98 to 103 atoms): 261 to 765 s each on 16 vCPUs (AMD EPYC, Intel Xeon).", "r²SCAN response to a field in VASP, 4 runs (98 to 100 atoms): 813 to 1,705 s each on 16 vCPUs (AMD EPYC).", "r²SCAN response to a field in VASP (again, by damped steps, as the Born charges had missed their sum rule), 2 runs (98 to 100 atoms): 809 to 1,367 s each on 16 vCPUs (AMD EPYC, Intel Xeon).", "r²SCAN+rVV10 force constants in VASP, 4 runs (98 to 100 atoms): 458 to 718 s each on 16 vCPUs (AMD EPYC, Intel Xeon).", "r²SCAN+rVV10 elastic constants in VASP, 6 runs (98 to 103 atoms): 692 to 1,135 s each on 16 vCPUs (AMD EPYC, Intel Xeon).", "HSE06 levels in VASP, 4 runs (98 to 100 atoms): 89 to 145 s each on 16 vCPUs (AMD EPYC).", "r²SCAN optical spectrum in VASP, 4 runs (98 to 100 atoms): 376 to 505 s each on 16 vCPUs (AMD EPYC, Intel Xeon)."]}